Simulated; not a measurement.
{"formula": "Sr2Zn12Al5", "space_group": "R-3m", "property": "electric field gradients and quadrupole couplings", "method": {"name": "r²SCAN", "program": "dft", "known_error": "In our tests on 74 crystals, 83 quadrupole couplings of various elements lay typically 10% from the measured ones, and within 25% four times in five, though small ones can be far off."}, "notes": ["The gradients are for atoms at rest. Vzz is the tensor's principal value of largest size. A coupling is the size of eQVzz/h, for the isotope's tabulated quadrupole moment Q (Stone, IAEA, INDC(NDS)-0833, 2021). A site's number counts its element's sites in the structure's order."], "caution": "Some of these results are doubtful; see the notes after them.", "structure": {"cell": {"a": 9.145, "c": 13.376}, "sites": [["Sr", "6c", 0, 0, 0.3375], ["Zn", "18f", 0.2916, 0, 0], ["Zn", "18h", 0.1643, 0.8357, 0.4891], ["Al", "6c", 0, 0, 0.0978], ["Al", "9d", 0.5, 0, 0.5]], "relaxed_in": "r²SCAN", "starting_structure": "a calculated one from the Alexandria database"}, "values": {"sites": {"Sr": {"Vzz_1e21_V_per_m2": 0.29, "asymmetry": 0.0, "isotope": "87Sr", "quadrupole_coupling_size_MHz": 2.12, "highest_NQR_line_MHz": 0.354}, "Zn1": {"Vzz_1e21_V_per_m2": 3.01, "asymmetry": 0.86, "isotope": "67Zn", "quadrupole_coupling_size_MHz": 8.87, "highest_NQR_line_MHz": 2.4}, "Zn2": {"Vzz_1e21_V_per_m2": 1.33, "asymmetry": 0.05, "isotope": "67Zn", "quadrupole_coupling_size_MHz": 3.92, "highest_NQR_line_MHz": 1.17}, "Al1": {"Vzz_1e21_V_per_m2": -1.57, "asymmetry": 0.0, "Vzz_axis": "along c (towards a neighbouring Al)", "isotope": "27Al", "quadrupole_coupling_size_MHz": 5.55, "highest_NQR_line_MHz": 1.66}, "Al2": {"Vzz_1e21_V_per_m2": -0.73, "asymmetry": 0.39, "Vzz_axis": "at 31° to its shortest bond (to Zn)", "isotope": "27Al", "quadrupole_coupling_size_MHz": 2.59, "highest_NQR_line_MHz": 0.756}}}, "ground_state": {"method": "r²SCAN", "program": "dft", "energy_above_hull_meV_per_atom": 45, "magnetic_order": "none"}, "notes_on_the_results": {"notes": ["By Löwdin's projections, Al1's p orbital along the axis of Vzz holds 0.90 electrons, and the two across it 0.93 each on average; Al2's p orbital along the axis of Vzz holds 1.08 electrons, and the two across it 0.99 each on average. These counts move charge from anions to cations, so they compare only between sites with like neighbours, and to about 0.03 electron. In our tests an imbalance of under 0.2 electron followed the gradient poorly.", "At Sr, Zn1 and Zn2, a coarser mesh of k-points may change the gradient by up to a quarter, or by 0.04 × 10²¹ V/m² where it is small.", "Where the asymmetry is near 1, Vzz's sign and axis say little."]}, "run_times": {"this_property": ["r²SCAN single point with electric field gradients, 2 runs (19 atoms): 9 s (7×7×7 k-mesh) and 20 s (9×9×9 k-mesh) on 16 vCPUs (AMD EPYC).", "r²SCAN single point (19 atoms, 7×7×7 k-mesh): 19 s on 16 vCPUs (AMD EPYC).", "Together these used 13 vCPU-minutes."]}}